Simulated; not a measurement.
{"material": "A free film of monoclinic (P2₁/c) ZrO2 with (011) faces, 8 layers of cations thick, at its crystal's own lattice, with 3 × (O replaced by NH) on each face of the cell", "series": ["A free film of monoclinic (P2₁/c) ZrO2 with (011) faces, 8 layers of cations thick, at its crystal's own lattice, with both faces ended alike. What changes is the ending.", "A free film of a compound in the phase monoclinic (P2₁/c) with (011) faces, 8 layers of cations thick, at its crystal's own lattice, with 3 × (O replaced by NH) on each face of the cell. What changes is the compound.", "A free film of monoclinic (P2₁/c) ZrO2 with (011) faces, 8 layers of cations thick, at its crystal's own lattice, with n × (O replaced by NH) on each face of the cell. What changes is the number n.", "A free film of ZrO2 with faces that come from the fluorite cube's {110}, 8 layers of cations thick, at its crystal's own lattice, with 3 × (O replaced by NH) on each face of the cell. What changes is the phase and its face."], "method": "Plane-wave PAW DFT in VASP 6.6.1, with static nuclei and a 600 eV cutoff, on a neutral periodic film of Zr16O26N6H6 with 14 Å of vacuum and a dipole correction. It was cut from the crystal's r²SCAN+rVV10 structure (indexed on a cell of 5.130, 5.234 and 5.291 Å at 90.0°, 99.1° and 90.0°), with a face of 5.130 × 7.442 Å at 83.5°. Energies are on a 3×1 k-mesh that is shifted off Γ. Levels are on a 2×2 one with Γ, which can miss a band's edge, and so are HSE06's energies, as differences from r²SCAN+rVV10's. One-shot HSE06 is HSE06's energy and levels on r²SCAN+rVV10's orbitals, without self-consistency. There is no vibrational energy, substrate or electrode. The learned potential PET-MAD, with an electrostatic term of ours, relaxed 767 arrangements of a face on 1 cut of the crystal, with the inside held, and then 38 whole films. With its steps, r²SCAN+rVV10 relaxed 3 structures, and this is the lowest that keeps the phase. The others ended +0.18 and +0.18 eV from it. No larger cell was searched, and no other phase unless the film fell into it. Every atom was free, with no symmetry. The other functionals' values are single points on that structure and on its crystal's. By our own marks, a film keeps its phase if at most a twentieth of its middle layers' bonds break, as few are new, and as vectors they lie within 0.42 Å of the crystal's on average. A bond that moves by over 1.2 Å counts as broken.", "known_errors": ["We have no measured energy for this sort of ending.", "The crystals' ionisation energies in HSE06, one-shot or self-consistent, against 9 from photoemission on oxides and GaN: 7% off on average (our mark is 10%), and 3 are too large in size; the changes between them are 71% off (mark 50%), and 24 of 27 go the right way. This missed our marks.", "A search with twice the effort, from another seed, found a lower form, by over 0.02 J/m², in 3 of 34 films with an ending or moved ions that keep their phase. The largest gain was 0.09 J/m², or 8% of their mean surface energy.", "The records give the forms so found, but a film with no such start may have missed as much.", "With hydrogen on the faces, the levels depend on which of several nearly tied arrangements is lowest. In 33 of our first 94 watered films with several forms, those within 0.1 eV of each other differed by over 0.5 eV in the vacuum's step, and by up to 1.9 eV, or 30% of an ionisation energy.", "In PBEsol, Quantum ESPRESSO's energies for each area differ from VASP's by 1.1% on average, in 82 of our bare films.", "On average over the 319 of our bare ZrO2 films that had both, one-shot HSE06 differs from self-consistent HSE06 by 0.2% in the energy for each area, +0.05 eV (+0.6%) in the ionisation energy and +0.12 eV (+2.4%) in the gap."], "thickness_at_the_crystal's_density_nm": 1.48, "r²SCAN+rVV10_phase": "Of the 78 bonds that its middle has as cut, it has broken 0, and it has made 0 new. As vectors they lie 0.05 Å from the crystal's. The coordination there is 6.7. So it keeps its phase.", "energies": {"about": "The film's energy over that of its crystal and the gases, for the area of its two faces, so it's their mean. The cell takes up 6 NH3 and gives off 6 H2O, as free molecules at 0 K.", "surface_energy_J_per_m2": {"r²SCAN+rVV10": 3.046, "r²SCAN": 2.874, "PBEsol": 2.633, "LDA": 2.831, "one-shot HSE06": 2.667, "HSE06": 2.67, "spread_as_percent_of_the_main_value": 14}, "the_compound's_usual_phase": "monoclinic (P2₁/c)", "the_film's_energy_over_that_phase's_crystal_and_the_gases_meV_per_cation": {"r²SCAN+rVV10": 901.6, "r²SCAN": 850.6, "PBEsol": 779.3, "LDA": 837.7, "one-shot HSE06": 789.2, "HSE06": 790.1}, "coverage": "7.91 × (O replaced by NH) per nm²", "energy_of_the_change_from_the_bare_film_eV": {"for": "each (O replaced by NH)", "r²SCAN+rVV10": 0.982, "r²SCAN": 1.014, "PBEsol": 0.902, "LDA": 0.901, "one-shot HSE06": 0.932, "HSE06": 0.934, "methods_agree_on_the_sign": "yes"}}, "r²SCAN+rVV10_stress": {"about": "The film's stress beyond its crystal's, as the mean of its two faces. It's positive where a face would shrink, and x is along the cell's first axis.", "surface_stress_N_per_m": {"xx": -2.47, "yy": 1.85, "xy": 0.65}}, "levels_eV": {"the_top's_vacuum_over_the_bottom's": {"r²SCAN+rVV10": 0.0, "r²SCAN": 0.0, "PBEsol": 0.0, "LDA": 0.0, "HSE06": 0.0}, "about_the_edges": "Against the vacuum beside each face. The film's own edges are its last filled and first empty levels, wherever in the film they lie. The crystal's edges are those of the bulk, placed by the mean potential at the middle layers' cations, so they leave out surface states and confinement.", "the_film's_own_edges": {"r²SCAN+rVV10": {"top": {"ionisation_energy": 5.37, "electron_affinity": 1.66}, "bottom": {"ionisation_energy": 5.37, "electron_affinity": 1.66}, "gap": 3.71}, "one-shot HSE06": {"top": {"ionisation_energy": 5.97, "electron_affinity": 1.25}, "bottom": {"ionisation_energy": 5.97, "electron_affinity": 1.25}, "gap": 4.72}, "HSE06": {"top": {"ionisation_energy": 5.88, "electron_affinity": 1.23}, "bottom": {"ionisation_energy": 5.88, "electron_affinity": 1.23}, "gap": 4.65}}, "the_crystal's_edges": {"r²SCAN+rVV10": {"top": {"ionisation_energy": 5.66, "electron_affinity": 1.51}, "bottom": {"ionisation_energy": 5.66, "electron_affinity": 1.51}, "gap": 4.15}, "one-shot HSE06": {"top": {"ionisation_energy": 6.39, "electron_affinity": 1.08}, "bottom": {"ionisation_energy": 6.39, "electron_affinity": 1.08}, "gap": 5.31}, "HSE06": {"top": {"ionisation_energy": 6.25, "electron_affinity": 1.03}, "bottom": {"ionisation_energy": 6.25, "electron_affinity": 1.03}, "gap": 5.22}}, "change_in_the_crystal's_ionisation_energy_from_the_bare_film_as_the_faces'_mean": {"r²SCAN+rVV10": -0.63, "one-shot HSE06": -0.63, "HSE06": -0.69, "methods_agree_on_the_sign": "yes"}}, "r²SCAN+rVV10_structure": {"about": "Coordinations are Hoppe's effective ones, with their weighted bond lengths. An anion's charge is Bader's, with its hydrogens'. A face's anions are those down to 1.2 Å under its outer layer of cations.", "space_group_within_0.05_A": "P-1", "its_cut_leaves_two_like_faces": true, "the_crystal": {"coordination": 6.7, "bond_A": 2.143, "bader_charge_e": 2.67, "anions": ["4 O on 3 cations at 2.10 Å, -1.31 e", "4 O on 4 cations at 2.21 Å, -1.36 e"]}, "layers_of_cations_from_the_top": {"coordination": [5.3, 6.3, 6.7, 6.7, 6.7, 6.7, 6.3, 5.3], "bond_A": [2.108, 2.162, 2.146, 2.141, 2.141, 2.146, 2.162, 2.108], "bader_charge_e": [2.52, 2.6, 2.66, 2.67, 2.67, 2.66, 2.6, 2.52]}, "spacings_between_them_A": [1.376, 2.178, 1.545, 2.153, 1.545, 2.179, 1.376], "their_changes_from_the_crystal's_percent": [-11.3, 1.5, -0.4, 0.4, -0.4, 1.5, -11.3], "each_face's_anions_and_any_foreign_ones_inside": {"top": ["1 NH on 3 cations at 2.30 Å, -1.25 e", "1 NH2 on 2 cations at 2.33 Å, -0.63 e", "3 O on 3 cations at 2.13 Å, -1.34 e"], "bottom": ["1 NH on 3 cations at 2.30 Å, -1.25 e", "1 NH2 on 2 cations at 2.33 Å, -0.63 e", "3 O on 3 cations at 2.13 Å, -1.34 e"], "inside": ["2 N on 4 cations at 2.13 Å, -1.64 e"]}, "cell_A": [[5.13, 0.0, 0.0], [0.84, 7.395, 0.0], [0.0, 0.0, 29.3]], "fractional_positions": {"H": "0.2363 0.6152 0.7615; 0.1352 0.4169 0.7556; 0.0084 0.1190 0.7526; 0.9188 0.3974 0.2474; 0.7919 0.1002 0.2446; 0.6918 0.9017 0.2385", "N": "0.2631 0.4993 0.7431; 0.8412 0.1316 0.7336; 0.8144 0.8859 0.6540; 0.1128 0.6302 0.3461; 0.0860 0.3846 0.2665; 0.6645 0.0173 0.2570", "O": "0.7608 0.6391 0.7211; 0.2573 0.8429 0.6956; 0.3945 0.1681 0.6946; 0.9170 0.3663 0.6598; 0.4328 0.4963 0.6502; 0.3261 0.0080 0.6049; 0.9540 0.6209 0.5986; 0.8521 0.1485 0.5927; 0.4925 0.6664 0.5645; 0.3530 0.3451 0.5625; 0.9958 0.8675 0.5332; 0.8936 0.3891 0.5279; 0.5194 0.0051 0.5223; 0.4080 0.5105 0.4778; 0.0337 0.1266 0.4722; 0.9316 0.6481 0.4668; 0.5743 0.1706 0.4376; 0.4348 0.8492 0.4356; 0.0753 0.3673 0.4073; 0.9732 0.8949 0.4015; 0.6012 0.5079 0.3952; 0.4944 0.0198 0.3498; 0.0102 0.1498 0.3403; 0.5327 0.3480 0.3055; 0.6699 0.6733 0.3044; 0.1666 0.8770 0.2790", "Zr": "0.6201 0.9131 0.7120; 0.6114 0.3776 0.7097; 0.0683 0.6310 0.6700; 0.0822 0.0894 0.6577; 0.6776 0.4226 0.5948; 0.6889 0.8793 0.5842; 0.1604 0.1327 0.5420; 0.1667 0.5905 0.5315; 0.7608 0.9249 0.4685; 0.7670 0.3830 0.4580; 0.2384 0.6363 0.4159; 0.2498 0.0931 0.4053; 0.8450 0.4266 0.3423; 0.8589 0.8853 0.3300; 0.3157 0.1384 0.2904; 0.3072 0.6030 0.2881"}}, "run_times": ["a crystal's r²SCAN+rVV10 relaxation in VASP, with steps from PET-MAD (12 atoms): 274 s on 16 vCPUs (AMD EPYC).", "a search of the faces with the learned potential PET-MAD, 5 runs (48 to 54 atoms): 86 to 341 s each on 16 vCPUs (AMD EPYC, Intel Xeon).", "a film's r²SCAN+rVV10 relaxation in VASP, with steps from PET-MAD, 4 runs (48 to 54 atoms): 653 to 1,512 s each on 16 vCPUs (AMD EPYC).", "relaxations with the learned potential PET-MAD, 3 runs (48 to 54 atoms): 33 to 54 s each on 8 vCPUs (AMD EPYC, Intel Xeon).", "a film's single points in VASP, in r²SCAN+rVV10, r²SCAN, PBEsol and the LDA, with Bader's charges by critic2, 2 runs (48 to 54 atoms): 836 to 1,017 s each on 16 vCPUs (AMD EPYC, Intel Xeon).", "a film's one-shot HSE06 single point in VASP, after one in r²SCAN+rVV10, 2 runs (48 to 54 atoms): 733 to 877 s each on 16 vCPUs (AMD EPYC).", "a film's HSE06 single point in VASP, after one in r²SCAN+rVV10, 2 runs (48 to 54 atoms): 4,345 to 5,511 s each on 32 vCPUs (AMD EPYC).", "a crystal's single points in VASP, in r²SCAN+rVV10, r²SCAN, PBEsol and the LDA, with Bader's charges by critic2 (12 atoms): 224 s on 8 vCPUs (AMD EPYC).", "a crystal's one-shot HSE06 single point in VASP, after one in r²SCAN+rVV10, 2 runs (12 atoms): 176 to 197 s each on 8 vCPUs (AMD EPYC).", "a crystal's HSE06 single point in VASP, after one in r²SCAN+rVV10, 2 runs (12 atoms): 1,148 to 1,175 s each on 32 vCPUs (AMD EPYC).", "a crystal's single points in VASP, in r²SCAN+rVV10, r²SCAN, PBEsol and the LDA, with Bader's charges by critic2 (12 atoms): 179 s on 16 vCPUs (AMD EPYC).", "a molecule's r²SCAN+rVV10 relaxation in VASP, and its single points in the other functionals, 2 runs (3 to 4 atoms): 344 to 457 s each on 16 vCPUs (AMD EPYC, Intel Xeon)."]}